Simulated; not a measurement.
{"formula": "Mg3Sb2", "space_group": "P-3m1", "property": "relaxed structure and ground state", "method": {"name": "r²SCAN", "program": "ABINIT 10.8.3", "in_general": "The crystal is relaxed with density functional theory in ABINIT, a plane-wave PAW code, using r²SCAN, a meta-GGA functional, with spin. DFT starts from a learned potential's guess (PET-MAD or PET-OMat) where that lies near the starting structure, and from the starting structure too where the guess goes far. A few collinear magnetic orders are tried wherever a moment survives, and the relaxation keeps the starting symmetry unless such an order lowers it. All this is at 0 K, for perfectly ordered crystals, without zero-point energy, spin–orbit coupling, a Hubbard U or long-range dispersion forces. ABINIT's PAW files are the JTH set, which was made with PBE."}, "values": {"volume_Å3_per_atom": 26.23, "density_g_per_cm3": 4.01, "formation_energy_eV_per_atom": -0.498, "band_gap_eV": 0.62, "least_direct_gap_eV": 1.79, "magnetic_order": "none"}, "structure": {"cell": {"a": 4.568, "c": 7.258}, "sites": [["Mg", "1a", 0, 0, 0], ["Mg", "2d", "1/3", "2/3", 0.3668], ["Sb", "2d", "1/3", "2/3", 0.7714]], "relaxed_in": "r²SCAN", "starting_structure": "a measured one from the Crystallography Open Database", "before_relaxation": {"space_group": "P-3m1", "cell": {"a": 4.573, "c": 7.229}, "sites": [["Mg", "1a", 0, 0, 0], ["Mg", "2d", "1/3", "2/3", 0.37], ["Sb", "2d", "1/3", "2/3", 0.765]]}}, "measured": ["Measured at an unlisted temperature: a = 4.573 Å and c = 7.229 Å (Zeitschrift für Physikalische Chemie, Abteilung B: Chemie der Elementarprozesse, Aufbau der Materie 21, 138, 1933; COD 1539534). Cells that old were often given in kX units, and so may be 0.2% too short. The relaxed volume is 0.2% larger. In the measured cell, the relaxed fractional coordinates put every atom within 0.05 Å of its measured place."], "notes_on_the_results": {"notes": ["Relaxed Mg₃Sb₂: space group P-3m1, 5 atoms in the primitive cell, 26.23 Å³ per atom, 4.01 g/cm³", "Neighbours: Mg1 has 6 Sb at 3.12 Å [octahedron, angles 86 to 94°]. Mg2 has 4 Sb (3 at 2.82 and 1 at 2.94 Å) and 3 Mg at 3.27 Å. Sb has 7 Mg (3 at 2.82, 1 at 2.94 and 3 at 3.12 Å).", "Formation energy: −0.498 eV per atom, from hcp Mg (space group P6_3/mmc) and rhombohedral Sb (space group R-3m).", "Magnetism: no moments survive from a start with parallel spins.", "Band gap (r²SCAN): 0.62 eV, indirect, from Γ to K. The least direct gap is 1.79 eV, at M."]}, "run_times": {"this_calculation": ["ABINIT, r²SCAN single point, 2 runs (5 atoms): 63 s (48 k-points, spin-polarised, light settings) and 66 s (196 k-points) on 16 vCPUs (AMD EPYC).", "The learned potential PET-OMat, finite-difference Hessian to precondition DFT's relaxation, 2 runs (5 atoms): 10 to 13 s each on 4 vCPUs (Intel Xeon).", "ABINIT, r²SCAN relaxation, 2 runs (5 atoms, 3 steps): 3.3 min (100 k-points) and 4.4 min (196 k-points) on 16 vCPUs (AMD EPYC).", "ABINIT, r²SCAN single point with band energies (5 atoms, 196 k-points, bands at 161 k-points): 2.5 min on 16 vCPUs (AMD EPYC).", "Together these used 3.3 vCPU-hours."]}}